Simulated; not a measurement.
{"formula": "Ag3Mg2F7", "space_group": "I4/mmm", "property": "large polarons", "method": {"name": "r²SCAN, by Fröhlich's model and Feynman's solution of it, from the band masses, the Born charges and the vibrations at Γ", "program": "dft", "known_error": "In our tests on six simple semiconductors and halides, the electrons' coupling lay within 20% of the value that follows from measurements in five (listed by Devreese, arXiv:cond-mat/0004497) and was half of it in CuCl (whose measured phonon we took from memory), and holes, edges of d or f bands and compounds of Pb, Bi or Po weren't tested."}, "notes": ["Masses are in electron masses, at the polar phonons' energy from each band edge, and α is the Fröhlich coupling. The model leaves out short-range forces, which can trap a carrier whatever its α.", "Here k is in the reciprocal vectors of the cell that is given.", "The remaining notes are on the crystal's structure and ground state.", "r²SCAN puts Cu's and Ag's filled d levels too high, so such a compound's gap is typically 1 to 2 eV too narrow, and can close."], "values": {"electron_frohlich_coupling": 4.47, "electron_polaron_binding_meV": 161, "electron_polaron_mass_m_e": 1.5, "hole_frohlich_coupling": null, "hole_polaron_binding_meV": null, "hole_polaron_mass_m_e": null, "mean_longitudinal_polar_phonon_meV": 34}, "structure": {"cell": {"a": 3.895, "c": 20.02}, "sites": [["Ag", "2a", 0, 0, 0], ["Ag", "4e", 0, 0, 0.189], ["Mg", "4e", 0, 0, 0.4015], ["F", "2b", 0, 0, 0.5], ["F", "4e", 0, 0, 0.3032], ["F", "8g", 0, 0.5, 0.097]], "relaxed_in": "r²SCAN", "starting_structure": "a calculated one from the Alexandria database"}, "ground_state": {"method": "r²SCAN", "program": "dft", "energy_above_hull_meV_per_atom": 28, "magnetic_order": "none"}, "notes_on_the_results": {"notes": ["ε∞ is 2.72 and ε₀ is 16.2, and 1/ε∞ − 1/ε₀, as a mean over directions, is 0.302. The longitudinal polar modes that screen most lie between 15 and 74 meV. One mean stands for them only roughly.", "Electrons, at Γ: the conductivity mass is 0.50, and α uses ⟨√m⟩² = 0.49. Summed over the polar modes, α is 4.47, and with a mean phonon of 34 meV the length √(ħ/2mω) is 15.1 Å. The polaron is bound by 161 meV, and its mass is 1.5.", "Holes, at the zone-boundary point k = (0.5, 0, 0.5): the conductivity mass is 8.8, and α uses ⟨√m⟩² = 14, over 2 bands. Summed over the polar modes, α is 23.33, and with a mean phonon of 34 meV the length √(ħ/2mω) is 2.8 Å. The polaron is bound by 2080 meV, and its mass is 65000. With the band's anisotropy, the coupling adds to the polaron's mass, to first order, as α = 28.77 would in a round band. The bands' mixing, which is left out, would make the polaron heavier. By direction and band, the masses run from about 2.3 to 160 or more, so one mass stands for them only roughly. The polaron's binding and mass are unsure, since so strongly coupled a carrier may well trap itself and hop, which a large polaron's model doesn't describe. None of these numbers for the holes counts as a value, since in some directions their band turns back short of the energy at which its mass is fitted, so that the fitted masses jump from one direction to the next.", "Each band within 0.12 eV of an edge is calculated out to 0.4 Å⁻¹ from it, and interpolated smoothly between the calculated directions. The conductivity mass is from the carriers' mean squared speed in those bands, by Boltzmann's weights. Their kT is set to two fifths of the phonons' energy, so that a parabolic band's current would be carried at that energy.", "For the coupling and the range of masses, a band is taken as a parabola in each direction, which understates α and the polaron's mass where it flattens further out. Where it doesn't reach the phonons' energy, the parabola is fitted where it comes nearest to that, and is rough. In the coupling, a split-off band counts by its Boltzmann factor at 300 K, or is left out if it's over 0.04 eV away and flat in some direction. A polaron's mass is the conductivity mass times the factor that Feynman's whole solution gives for the ellipsoid that best fits its band."]}, "run_times": {"this_property": ["r²SCAN DFPT Γ-point phonons, permittivity and Born charges with their ground state (12 atoms, 100 k-points, further k-points of its own for the field's response): 47 s on 16 vCPUs (Intel Xeon).", "r²SCAN single point with band energies, 2 runs (12 atoms, 64 k-points): 12 s (bands at 49 k-points) and 15 s (bands at 105 k-points) on 4 vCPUs (Intel Xeon).", "Together these used 14 vCPU-minutes."]}}